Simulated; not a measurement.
{"formula": "Ag4PdF5", "space_group": "I4/m", "property": "orbital make-up of the electronic states", "method": {"name": "r²SCAN, with Löwdin's projections of the states", "program": "our DFT code", "known_error": "In our tests on 61 crystals, our DFT code and VASP agreed within 0.05 eV on a centre and 1 point on a share nine times in ten, but another choice of orbitals often changes a share by 10 to 60% of itself, and typically moves a centre by 0.1 eV, or by 0.3 for an early metal's d and 0.7 for a metal's p."}, "notes": ["Our DFT code projects the states on free atoms' orbitals, made orthogonal by Löwdin's method, and our own script averages over energy, so counts and shares are approximate.", "A shell's centre is the mean energy of the middle 80% of its filled states, over all its element's atoms, and its marks are the means around their 10% and 90% points. Its count includes its share of the bonds, so a formally empty shell has one too.", "What a shell has below the lowest energy that is counted, as in the 2s bands of N, O and F, is left out, so its count can be short.", "Energies are from the Fermi level, and states are counted down to −12 eV. A shell may have gaps between its marks, so its centre is a mean and needn't be a level. Weight in a distant band can pull a mark far out, and the centre too.", "Densities of states are of both spins, and are converged to about 5%, except beside narrow peaks and in dips. Those at the Fermi level are averaged over about 0.1 eV, so beside a steep edge they take in its tail.", "The remaining notes are on the crystal's structure and ground state.", "Without a U, r²SCAN can turn an insulating oxide or halide with moments into a metal.", "r²SCAN can give a metal moments that are too large, or that the real one lacks, and can choose the wrong order."], "caution": "Some of these results are doubtful; see the notes after them.", "structure": {"cell": {"a": 8.42, "c": 4.142}, "sites": [["Ag", "8h", 0.1434, 0.4113, 0], ["Pd", "2a", 0, 0, 0], ["F", "2b", 0, 0, 0.5], ["F", "8h", 0.1354, 0.781, 0]], "relaxed_in": "r²SCAN", "starting_structure": "a calculated one from the Alexandria database"}, "values": {"filled_shells": {"Ag 4d": {"electrons_per_atom": 9.9, "centre_eV": -2.73, "lower_mark_eV": -4.5, "upper_mark_eV": -1.7}, "Pd 4d": {"electrons_per_atom": 8.3, "centre_eV": -2.16, "lower_mark_eV": -5.9, "upper_mark_eV": -0.7}, "F 2p": {"electrons_per_atom": 5.7, "centre_eV": -4.58, "lower_mark_eV": -5.9, "upper_mark_eV": -1.8}}, "states_at_the_fermi_level_per_eV_per_atom": 0.12, "mean_states_per_eV_per_atom_in_ranges_from_the_fermi_level": {"−1.5 to 0 eV": 0.6, "−0.3 to 0 eV": 0.13, "0 to 0.3 eV": 0.088, "0 to 1.5 eV": 0.065}, "shares_at_the_fermi_level_percent": {"F 2p": 27, "Pd 4d": 21, "Ag 4d": 13, "the rest": 40}, "states_at_the_fermi_level_per_eV_per_atom_of_its_element": {"Ag 4d": 0.038, "Pd 4d": 0.25, "F 2p": 0.063}}, "ground_state": {"method": "r²SCAN", "program": "our DFT code", "energy_above_hull_meV_per_atom": 38, "magnetic_order": "antiferromagnetic"}, "notes_on_the_results": {"notes": ["Within 1.5 eV of the Fermi level the density of states, per eV and atom and averaged over about 0.1 eV, is highest (1.55) at the lower end of that range. Within 1.5 eV of the Fermi level it is lowest (0.053) at +1.00 eV.", "The rest of the states lies in shells that aren't named, such as most elements' outer s, or in no orbital, as between the atoms. At the Fermi level it is so large that the named shells are a poor description. Most metals' empty p shells aren't projected on, so their neighbours' counts and shares take in part of that weight.", "The remaining notes are on the crystal's structure and ground state.", "Against the structure on which the magnetic orders were first compared, the lowest one's relaxation strains the crystal by up to 2.8% and shifts atoms by up to 0.09 Å."]}, "run_times": {"this_property": ["Our DFT code, r²SCAN single point with density of states (20 atoms, 180 k-points, 1,089-point k-mesh for the density of states, spin-polarised): 2.8 min on 16 vCPUs (AMD EPYC)."]}}